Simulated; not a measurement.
{"material": "amorphous Si₂₁Ge₁₇Te₆₂", "family": "selector and phase-change alloys", "design": {"base": "Te", "second": "Ge", "second_percent": 17, "third": "Si", "third_percent": 21, "fourth": null, "fourth_percent": 0}, "nominal_atomic_percent": {"Ge": 17.0, "Si": 21.0, "Te": 62.0}, "method": "One cell of this glass, which learned potentials quenched from the melt and DFT then relaxed. One cell's values scatter about the glass's. The melts were cooled under a load, which was chosen to bring six trial glasses near their measured densities. So fast a quench leaves more disorder than a real glass has, and the composition may really crystallise or unmix. VASP then calculated the cells in r²SCAN+rVV10 at one k-point, without spin. A cell counts as relaxed if no force is over 0.15 eV/Å. A learned potential proposes how the ions follow a strain or a field, and directions in which it slides are pinned. That can leave one cell's modulus a fifth too high. The moduli are Voigt's averages, an upper bound. Neighbours are counted within 0.4 Å of the sum of their covalent radii but not across four-membered rings, and their means are over the atoms. The mean bond length averages each kind of bond's median. The formation energy is from the elements' crystals and molecules, whose runs had their own cutoff and k-meshes, with no correction. The electrons' responses are plain r²SCAN's. The spectrum is of independent electrons on a finer mesh, with the empty bands raised by HSE06's shift. Tauc's line is fitted where α is 100,000 to 400,000 per cm. The index is at 1550 nm, from that spectrum alone. The index leaves out the defects' absorption, below the Tauc gap or under 0.25 eV in r²SCAN. A nearly gapless cell's index can be a fifth from the others'.", "check_against_measurements": {"summary": "Against measurements on chalcogenide films and glasses, this method's mean error, and its root-mean-square error in a change, were: density 3% low and 4% (32 cases, and 1 with no value); Young's modulus 14% low and 20% (32 cases); index 7% high and 11% (18 cases); dielectric constant κ 4% high and 24% (8 cases, and 2 with no value); Tauc gap 22% low and 29% (27 cases). Over amorphous materials of all sorts, they were 1% high and 2% for 50 bond lengths, and 1% high and 13% for 53 coordination numbers. Between like materials the Tauc gap did no better than predicting no change. There were too few cases to judge dielectric constant κ. No formation energy or thermal conductivity was compared.", "properties": {"density": {"bar": "met", "least_change_taken_as_resolved": "10%"}, "Young's modulus": {"bar": "missed, with an error in a change of 20%, against a bar of 13% and 44% for predicting no change", "least_change_taken_as_resolved": "22%"}, "refractive index": {"bar": "missed, with an error in a change of 11%, against a bar of 3.5% and 22% for predicting no change", "least_change_taken_as_resolved": "13%"}, "mean bond length": {"bar": "missed, with an error in a change of 2.7% among films, against a bar of 2% and 22% for predicting no change", "least_change_taken_as_resolved": "4%"}, "mean coordination number": {"bar": "missed, with an error in a change of 13% (15% among films), against a bar of 10% and 69% for predicting no change", "least_change_taken_as_resolved": "17%"}}, "failed": {"Tauc gap, between like materials": "an error in a change of 29%, against a bar of 9% and 24% for predicting no change"}}, "atoms_in_the_cell": {"Ge": 17, "Si": 21, "Te": 62}, "density_g_per_cm3": 4.809, "youngs_modulus_gpa": 23.891, "mean_coordination": 2.74, "mean_bond_length_angstrom": 2.611, "formation_energy_ev_per_atom": 0.029, "static_dielectric_constant": 18.436, "refractive_index": 3.765, "tauc_gap_ev": 0.797, "bulk_modulus_gpa": 17.622, "shear_modulus_gpa": 9.376, "electronic_dielectric_constant": 11.641, "hse06_gap_between_levels_at_gamma_ev": 0.95, "failures": [], "structure_from_the_learned_potential": {"cubic_cell_side_angstrom": 15.015, "positions_angstrom": {"Ge": [[14.311, 10.566, 12.262], [2.655, 14.925, 13.536], [2.844, 3.013, 11.267], [11.286, 5.857, 0.451], [6.029, 4.047, 2.725], [8.848, 5.998, 1.111], [6.896, 4.501, 5.129], [3.364, 5.524, 4.227], [2.815, 2.798, 1.218], [0.506, 6.04, 1.582], [10.884, 15.015, 3.413], [8.104, 13.323, 1.024], [4.438, 3.073, 8.053], [5.287, 11.406, 14.031], [11.732, 3.892, 14.02], [14.876, 1.832, 14.412], [13.732, 8.585, 3.559]], "Si": [[7.908, 10.833, 10.0], [2.238, 9.07, 10.894], [8.306, 13.163, 4.809], [13.017, 1.081, 6.608], [5.199, 6.423, 8.871], [2.854, 6.296, 8.688], [6.044, 7.512, 1.263], [12.516, 8.744, 6.998], [3.305, 9.642, 3.485], [8.973, 14.42, 11.786], [10.334, 11.509, 2.917], [7.878, 12.328, 11.866], [12.491, 4.86, 7.06], [5.842, 8.316, 10.154], [5.918, 14.918, 13.865], [3.342, 12.204, 5.339], [10.277, 5.57, 6.726], [10.51, 3.478, 9.97], [10.2, 1.194, 9.548], [0.861, 14.556, 6.546], [12.47, 9.551, 0.235]], "Te": [[8.101, 3.52, 1.235], [6.209, 6.707, 6.488], [14.755, 9.69, 1.191], [8.406, 0.462, 14.059], [1.822, 12.371, 7.347], [10.163, 8.074, 6.297], [11.909, 9.619, 9.362], [7.814, 11.222, 3.219], [11.066, 9.163, 2.375], [0.661, 1.066, 12.036], [5.535, 13.386, 11.843], [0.214, 8.11, 12.091], [10.821, 12.726, 5.115], [14.054, 11.351, 9.779], [1.412, 0.413, 0.98], [12.083, 11.276, 13.411], [4.564, 1.974, 13.58], [11.407, 14.755, 11.242], [10.544, 0.715, 7.09], [13.729, 4.657, 12.54], [4.877, 10.208, 5.38], [14.753, 0.813, 8.413], [9.722, 3.935, 12.343], [4.358, 9.417, 1.129], [13.198, 3.22, 5.289], [8.076, 11.107, 14.074], [11.652, 7.725, 13.732], [5.142, 13.501, 0.796], [2.441, 0.816, 5.044], [4.413, 5.59, 1.316], [12.907, 3.925, 9.381], [2.483, 4.532, 6.885], [2.005, 11.803, 3.215], [2.384, 11.634, 10.97], [5.526, 4.266, 10.151], [8.319, 8.443, 10.708], [11.079, 13.256, 1.289], [12.38, 1.673, 0.195], [14.101, 6.767, 6.833], [1.414, 5.276, 10.442], [4.791, 1.807, 2.694], [3.37, 1.117, 9.311], [1.246, 11.839, 13.467], [4.724, 14.293, 5.398], [7.765, 0.72, 10.009], [9.559, 11.689, 8.311], [7.353, 13.251, 7.104], [8.889, 4.955, 8.74], [8.146, 0.271, 3.476], [2.168, 8.719, 8.37], [6.329, 2.308, 6.456], [4.271, 8.079, 12.128], [0.793, 4.314, 14.379], [12.926, 5.648, 2.418], [13.943, 14.472, 4.897], [1.772, 7.793, 4.275], [7.513, 7.263, 14.256], [7.712, 7.332, 3.14], [9.509, 4.286, 4.709], [5.583, 10.559, 8.993], [1.292, 4.013, 3.257], [13.658, 10.487, 5.654]]}}, "structure_relaxed_by_dft": {"cubic_cell_side_angstrom": 14.98, "positions_angstrom": {"Ge": [[14.32, 10.407, 12.351], [2.609, 14.445, 13.72], [2.709, 2.349, 11.258], [11.217, 5.889, 0.453], [5.964, 4.056, 2.732], [8.796, 6.035, 1.138], [6.839, 4.572, 5.135], [3.342, 5.503, 4.2], [2.728, 2.561, 1.128], [0.512, 5.879, 1.365], [10.974, 0.442, 3.023], [8.124, 13.352, 1.058], [4.495, 3.035, 8.093], [5.27, 11.416, 14.032], [11.469, 3.782, 14.165], [14.632, 1.422, 14.172], [13.601, 8.502, 3.526]], "Si": [[7.911, 10.858, 9.978], [2.29, 9.079, 10.846], [8.484, 13.245, 4.819], [12.962, 1.207, 6.575], [5.2, 6.384, 8.884], [2.857, 6.272, 8.787], [5.928, 7.519, 1.225], [12.438, 8.877, 6.989], [3.199, 9.648, 3.404], [8.98, 14.416, 11.768], [10.359, 11.533, 3.008], [7.866, 12.33, 11.86], [12.471, 4.983, 7.057], [5.884, 8.305, 10.093], [5.882, 14.92, 13.814], [3.316, 12.239, 5.323], [10.251, 5.673, 6.713], [10.546, 3.555, 9.978], [10.221, 1.283, 9.519], [0.826, 14.588, 6.567], [12.414, 9.54, 0.174]], "Te": [[8.038, 3.554, 1.238], [6.193, 6.751, 6.532], [14.706, 9.491, 1.157], [8.378, 0.482, 14.052], [1.738, 12.343, 7.311], [10.129, 8.157, 6.188], [11.843, 9.732, 9.361], [7.823, 11.305, 3.277], [10.983, 9.187, 2.284], [0.925, 0.353, 11.821], [5.511, 13.376, 11.79], [0.324, 7.875, 11.919], [10.935, 12.586, 5.219], [14.078, 11.351, 9.869], [1.357, 0.216, 1.069], [12.082, 11.347, 13.393], [4.499, 1.987, 13.48], [11.412, 14.784, 11.208], [10.501, 0.823, 7.053], [13.547, 4.341, 12.698], [4.798, 10.189, 5.279], [14.644, 0.903, 8.423], [9.629, 4.07, 12.292], [4.233, 9.411, 1.033], [13.219, 3.357, 5.291], [8.094, 11.109, 14.048], [11.583, 7.711, 13.632], [5.179, 13.515, 0.846], [2.425, 0.811, 5.037], [4.317, 5.582, 1.333], [12.928, 4.129, 9.392], [2.482, 4.488, 6.997], [1.943, 11.841, 3.204], [2.261, 11.663, 10.935], [5.605, 4.258, 10.146], [8.35, 8.45, 10.65], [11.075, 13.242, 1.307], [11.858, 1.572, 0.485], [14.045, 6.925, 6.843], [1.646, 5.347, 10.756], [4.794, 1.759, 2.644], [3.563, 0.886, 9.142], [1.483, 11.688, 13.609], [4.732, 14.295, 5.493], [7.783, 0.777, 10.005], [9.567, 11.721, 8.278], [7.379, 13.3, 7.064], [8.876, 4.965, 8.702], [8.211, 0.383, 3.421], [2.279, 8.707, 8.326], [6.379, 2.356, 6.427], [4.362, 8.231, 12.117], [0.87, 3.881, 14.27], [12.921, 5.609, 2.355], [13.95, 14.638, 4.829], [1.699, 7.738, 4.121], [7.427, 7.262, 14.214], [7.608, 7.379, 3.104], [9.459, 4.389, 4.685], [5.632, 10.524, 8.888], [1.305, 3.988, 3.195], [13.668, 10.516, 5.572]]}}, "run_times": ["melt and quench on a learned NEP in LAMMPS, and an anneal on PET-MAD-S 1.6, 6 runs (100 atoms): 758 to 940 s each on 4 vCPUs (AMD EPYC, Intel Xeon).", "r²SCAN+rVV10 relaxation in VASP, 6 runs (100 atoms): 511 to 1,342 s each on 16 vCPUs (AMD EPYC).", "r²SCAN response to a field in VASP, 3 runs (100 atoms): 2,195 to 3,136 s each on 16 vCPUs (AMD EPYC, Intel Xeon).", "r²SCAN+rVV10 force constants in VASP, 3 runs (100 atoms): 512 to 874 s each on 16 vCPUs (AMD EPYC).", "r²SCAN+rVV10 elastic constants in VASP, 6 runs (100 atoms): 797 to 2,525 s each on 16 vCPUs (AMD EPYC, Intel Xeon).", "HSE06 levels in VASP, 4 runs (100 atoms): 249 to 290 s each on 16 vCPUs (AMD EPYC).", "r²SCAN optical spectrum in VASP, 4 runs (100 atoms): 658 to 926 s each on 16 vCPUs (AMD EPYC).", "r²SCAN response to a field in VASP, with no result: 88 s on 16 vCPUs (AMD EPYC)."]}